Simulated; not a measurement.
{"formula": "Tl2Dy2ZrSe6", "space_group": "C2/m", "property": "relaxed structure and formation energy", "method": {"name": "r²SCAN+rVV10", "program": "our DFT code"}, "notes": ["A learned potential took the relaxation's first steps, and DFT finished it. No distortion of lower symmetry was looked for, except any that an order of spins or orbitals brings, so the crystal may be unstable against one.", "The values with spin–orbit coupling rest on a further run, with no atom moved. All the others leave it out. In our tests on six compounds, our DFT code and VASP differed by 0.01 eV per atom on average in the coupling's effect on the formation energy.", "The hull is built from a list of measured and predicted phases of these elements, in the same method. Most of those were relaxed by a learned potential and then loosely by DFT, which in a few left the potential's cell as it was.", "A label such as Se1 counts that element's sites, in the structure's order.", "Our list of phases has no other structure of this formula, so none was compared.", "Dy is calculated as trivalent, with its 4f electrons held in the core, so their moment and levels are left out. Its PAW file is pslibrary's, regenerated with an added f projector that was set by agreement with VASP.", "Holding 4f in the core leaves false steps in formation energy from one lanthanide to the next. The energy above the hull mostly cancels these steps. A frozen 4f shell overstates the lanthanides' contraction. In our r²SCAN tests against measured cells, insulators' volumes were typically 2% too large with Pr or Nd and 1 to 2% too small with Dy to Tm, against 0.5% too large with Y, La or Lu.", "Without spin–orbit coupling, a narrow gap in r²SCAN+rVV10 of a compound of Sb, Te, Hg or Tl can be too wide as well as too narrow.", "Its values with spin–orbit coupling are our DFT code's without it, plus the changes that VASP finds in r²SCAN, since our DFT code can't add it with our PAW files that hold 4f electrons in the core."], "structure": {"cell": {"a": 6.969, "b": 12.045, "c": 8.061, "beta": 107.25}, "sites": [["Tl", "4g", 0, 0.1698, 0], ["Dy", "4h", 0, 0.3326, 0.5], ["Zr", "2c", 0, 0, 0.5], ["Se", "4i", 0.2491, 0, 0.2959], ["Se", "8j", 0.2302, 0.1584, 0.7034]], "relaxed_in": "r²SCAN+rVV10", "before_relaxation": {"source": "a calculated one from the Alexandria database", "space_group": "C2/m", "cell": {"a": 7.046, "b": 12.159, "c": 8.205, "beta": 107.05}, "sites": [["Tl", "4g", 0, 0.1693, 0], ["Dy", "4h", 0, 0.3325, 0.5], ["Zr", "2c", 0, 0, 0.5], ["Se", "4i", 0.249, 0, 0.2985], ["Se", "8j", 0.2288, 0.1588, 0.701]]}}, "values": {"formation_energy_eV_per_atom": -1.58, "energy_above_hull_meV_per_atom": 18, "band_gap_eV": 1.14, "gap_is_direct": false, "least_direct_gap_eV": 1.7, "density_g_per_cm3": 6.67, "volume_Å3_per_atom": 29.37, "magnetic_order_without_4f_moments": "none", "formation_energy_with_spin_orbit_eV_per_atom": -1.554, "band_gap_with_spin_orbit_eV": 1.09, "least_direct_gap_with_spin_orbit_eV": 1.63, "dimensions_of_bonding": 3, "is_polar": false, "nearest_neighbours_Å": {"Zr–Se": 2.71, "Dy–Se": 2.84, "Tl–Se": 3.23}, "neighbours": {"Tl": "6 Se (2 at 3.23, 2 at 3.25 and 2 at 3.30 Å) [TlSe₆ octahedron, angles 73 to 105°]", "Dy": "6 Se (2 at 2.84 and 4 at 2.85 Å) [DySe₆ octahedron, angles 85 to 93°]", "Zr": "6 Se (4 at 2.71 and 2 at 2.72 Å) [ZrSe₆ octahedron]", "Se1": "1 Zr at 2.72 Å, 2 Dy at 2.85 Å and 2 Tl at 3.23 Å", "Se2": "1 Zr at 2.71 Å, 2 Dy at 2.84 and 2.85 Å and 2 Tl at 3.25 and 3.30 Å"}, "shortest_distances_of_other_pairs_Å": {"Tl–Tl": 3.98}, "lowest_mixture_of_other_formulas": [{"formula": "TlDySe2", "space_group": "R-3m", "share_of_atoms": 0.727, "formation_energy_eV_per_atom": -1.608, "structure_is_from": "the Materials Project"}, {"formula": "ZrSe2", "space_group": "P-3m1", "share_of_atoms": 0.273, "formation_energy_eV_per_atom": -1.57, "structure_is_from": "the Materials Project"}], "energy_above_that_mixture_meV_per_atom": 18}, "notes_on_the_results": {"notes": ["Through its 6 Se, Tl shares edges with 3 Tl, 4 Dy and 2 Zr, and corners with 4 Dy and 2 Zr. Through its 6 Se, Dy shares edges with 4 Tl, 3 Dy and 3 Zr, and corners with 4 Tl. Through its 6 Se, Zr shares edges with 4 Tl and 6 Dy, and corners with 4 Tl.", "The formation energy is relative to hcp Tl, hcp Dy (taken without spin, though weak 5d moments would lower that metal by about 20 meV per atom in r²SCAN with 4f frozen), ω-Zr (lower in r²SCAN+rVV10 than its usual form) and trigonal Se.", "No moments survive from a start with parallel spins.", "The band gap is indirect, from the zone-boundary point k = (0, 0, 0.5) to the zone-boundary point k = (0, 1, 0). The least direct gap lies at the zone-boundary point k = (0, 0, 0.5). Here k is in the reciprocal axes of the conventional cell.", "In VASP's r²SCAN, the gap with spin–orbit coupling is 1.13 eV, against 1.18 eV without it."], "on_the_method": {"known_error": "On compounds with a large volume per atom in our tests, it missed measured formation enthalpies by 0.06 eV per atom and volumes by 1.7% on average. Its competing phases and elements may have used any of our builds. Put on one zero, their energies agreed within 0.13 meV per atom in nine of ten, but about one magnetic run in fifty ended in another state."}}, "run_times": {"relaxation_and_ground_state": ["The learned potential PET-OMat, first guess at the structure, which DFT may not use (11 atoms): 11 s on 4 vCPUs (AMD EPYC).", "Our DFT code, r²SCAN+rVV10 single point (11 atoms, 30 k-points, spin-polarised): 9 s on 4 vCPUs (AMD EPYC).", "Our DFT code, r²SCAN+rVV10 relaxation, 2 runs (11 atoms): 7 s (30 k-points, 6 steps) and 7 s (108 k-points, 2 steps) on 16 vCPUs (AMD EPYC).", "Our DFT code, r²SCAN+rVV10 single point with band energies (11 atoms, 30 k-points, bands at 77 k-points): 11 s on 16 vCPUs (AMD EPYC).", "Our DFT code, r²SCAN+rVV10 single point with band energies, 2 runs (11 atoms, 30 k-points): 9 s (bands at 10 k-points) and 10 s (bands at 20 k-points) on 4 vCPUs (AMD EPYC)."]}}